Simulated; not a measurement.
{"formula": "Y2Au4ZnIn", "space_group": "P4/mmm", "property": "orbital make-up of the electronic states", "method": {"name": "r²SCAN, with Löwdin's projections of the states", "program": "our DFT code", "known_error": "In our tests on 61 crystals, our DFT code and VASP agreed within 0.05 eV on a centre and 1 point on a share nine times in ten, but another choice of orbitals often changes a share by 10 to 60% of itself, and typically moves a centre by 0.1 eV, or by 0.3 for an early metal's d and 0.7 for a metal's p."}, "notes": ["Our DFT code projects the states on free atoms' orbitals, made orthogonal by Löwdin's method, and our own script averages over energy, so counts and shares are approximate.", "A shell's centre is the mean energy of the middle 80% of its filled states, over all its element's atoms, and its marks are the means around their 10% and 90% points. Its count includes its share of the bonds, so a formally empty shell has one too.", "In our tests against measurement (in arXiv:1505.05245 and arXiv:2007.11150), r²SCAN put the d states of Zn and Cd 1.6 to 3.2 eV too high.", "Energies are from the Fermi level, and states are counted down to −12 eV, or −17 for Y 4d, Zn 3d, In 5s and In 5p. A shell may have gaps between its marks, so its centre is a mean and needn't be a level. Weight in a distant band can pull a mark far out, and the centre too.", "Densities of states are of both spins, and are converged to about 5%, except beside narrow peaks and in dips. Those at the Fermi level are averaged over about 0.1 eV, so beside a steep edge they take in its tail.", "The rest of the states lies in shells that aren't named, such as most elements' outer s, or in no orbital, as between the atoms. Most metals' empty p shells aren't projected on, so their neighbours' counts and shares take in part of that weight.", "The d shell of Y is wide enough to take in part of the neighbours' states, so its weight in the filled states and at the Fermi level can be too high.", "These states are calculated without spin–orbit coupling, which would split Au 5d and In 5p."], "structure": {"cell": {"a": 4.864, "c": 6.852}, "sites": [["Y", "1a", 0, 0, 0], ["Y", "1d", 0.5, 0.5, 0.5], ["Au", "4i", 0, 0.5, 0.2615], ["Zn", "1b", 0, 0, 0.5], ["In", "1c", 0.5, 0.5, 0]], "relaxed_in": "r²SCAN", "starting_structure": "a calculated one from the Open Quantum Materials Database"}, "values": {"filled_shells": {"Y 4d": {"electrons_per_atom": 2.4, "centre_eV": -2.99, "lower_mark_eV": -6.3, "upper_mark_eV": -0.3}, "Au 5d": {"electrons_per_atom": 9.6, "centre_eV": -4.85, "lower_mark_eV": -5.8, "upper_mark_eV": -3.7}, "Zn 3d": {"electrons_per_atom": 10.0, "centre_eV": -7.41, "lower_mark_eV": -7.5, "upper_mark_eV": -7.0}, "In 5s": {"electrons_per_atom": 1.3, "centre_eV": -5.91, "lower_mark_eV": -8.3, "upper_mark_eV": -1.6}, "In 5p": {"electrons_per_atom": 2.5, "centre_eV": -3.12, "lower_mark_eV": -6.3, "upper_mark_eV": -0.4}}, "states_at_the_fermi_level_per_eV_per_atom": 0.45, "mean_states_per_eV_per_atom_in_ranges_from_the_fermi_level": {"−1.5 to 0 eV": 0.39, "−0.3 to 0 eV": 0.45, "0 to 0.3 eV": 0.44, "0 to 1.5 eV": 0.32}, "shares_at_the_fermi_level_percent": {"Y 4d": 47, "In 5p": 14, "Au 5d": 9, "In 5s": 1, "the rest": 27}, "states_at_the_fermi_level_per_eV_per_atom_of_its_element": {"Y 4d": 0.86, "Au 5d": 0.085, "Zn 3d": 0.006, "In 5s": 0.04, "In 5p": 0.52}}, "ground_state": {"method": "r²SCAN", "program": "our DFT code", "energy_above_hull_meV_per_atom": 41, "magnetic_order": "none"}, "notes_on_the_results": {"notes": ["Within 1.5 eV of the Fermi level the density of states, per eV and atom and averaged over about 0.1 eV, is highest (0.46) at −0.05 eV. Within 1.5 eV of the Fermi level it is lowest (0.23) at +0.95 eV."]}, "run_times": {"this_property": ["Our DFT code, r²SCAN single point with density of states (8 atoms, 245 k-points, 1,960-point k-mesh for the density of states): 17 s on 16 vCPUs (AMD EPYC)."]}}